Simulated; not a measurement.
{"formula": "Ga2TiO5", "space_group": "P2_1", "property": "orbital make-up of the electronic states", "method": {"name": "r²SCAN, with Löwdin's projections of the states", "program": "our DFT code", "known_error": "In our tests on 61 crystals, our DFT code and VASP agreed within 0.05 eV on a centre and 1 point on a share nine times in ten, but another choice of orbitals often changes a share by 10 to 60% of itself, and typically moves a centre by 0.1 eV, or by 0.3 for an early metal's d and 0.7 for a metal's p."}, "notes": ["Our DFT code projects the states on free atoms' orbitals, made orthogonal by Löwdin's method, and our own script averages over energy, so counts and shares are approximate.", "A shell's centre is the mean energy of the middle 80% of its filled states, over all its element's atoms, and its marks are the means around their 10% and 90% points. Its count includes its share of the bonds, so a formally empty shell has one too.", "What a shell has below the lowest energy that is counted, as in the 2s bands of N, O and F, is left out, so its count can be short.", "Energies are from the valence-band top, and states are counted down to −12 eV, or −17 for Ga 4s. A shell may have gaps between its marks, so its centre is a mean and needn't be a level. Weight in a distant band can pull a mark far out, and the centre too.", "The shares of the highest filled and the lowest empty state are means over any states that are degenerate with them. Those within 0.3 eV can differ, since a flatter band nearby can outweigh that state.", "The rest of the states lies in shells that aren't named, such as most elements' outer s, or in no orbital, as between the atoms. Most metals' empty p shells aren't projected on, so their neighbours' counts and shares take in part of that weight.", "The remaining notes are on the crystal's structure and ground state.", "In a wide-gap oxide of Ti, V, Nb, Ta, Mo or W, the gap in r²SCAN is typically 0 to 15% below the measured edge of absorption, by our tests."], "structure": {"cell": {"a": 5.217, "b": 9.892, "c": 7.319, "beta": 110.52}, "sites": [["Ga", "2a", 0.1212, 0, 0.4047], ["Ga", "2a", 0.223, 0.3113, 0.9298], ["Ga", "2a", 0.223, 0.6852, 0.9313], ["Ga", "2a", 0.2285, 0.6831, 0.4321], ["Ti", "2a", 0.1407, 0.9992, 0.9091], ["Ti", "2a", 0.2408, 0.3109, 0.4349], ["O", "2a", 0.0151, 0.4988, 0.3729], ["O", "2a", 0.0124, 0.5014, 0.8841], ["O", "2a", 0.1115, 0.683, 0.1555], ["O", "2a", 0.1316, 0.3336, 0.6558], ["O", "2a", 0.1237, 0.3224, 0.1577], ["O", "2a", 0.1131, 0.6744, 0.6511], ["O", "2a", 0.3988, 0.1346, 0.4788], ["O", "2a", 0.4067, 0.1308, 0.9737], ["O", "2a", 0.4027, 0.8662, 0.972], ["O", "2a", 0.4024, 0.865, 0.4802]], "relaxed_in": "r²SCAN", "starting_structure": "a calculated one from the Materials Project"}, "values": {"filled_shells": {"Ga 4s": {"electrons_per_atom": 0.5, "centre_eV": -5.55, "lower_mark_eV": -6.5, "upper_mark_eV": -3.0}, "Ga 4p": {"electrons_per_atom": 0.7, "centre_eV": -3.45, "lower_mark_eV": -4.8, "upper_mark_eV": -1.5}, "Ti 3d": {"electrons_per_atom": 1.9, "centre_eV": -2.81, "lower_mark_eV": -5.1, "upper_mark_eV": -1.0}, "O 2p": {"electrons_per_atom": 4.9, "centre_eV": -2.2, "lower_mark_eV": -5.0, "upper_mark_eV": -0.4}}, "shares_within_0.3_eV_of_the_valence_band_top_percent": {"O 2p": 96, "Ti 3d": 1, "the rest": 2}, "shares_within_0.3_eV_of_the_conduction_band_bottom_percent": {"Ti 3d": 80, "O 2p": 9, "Ga 4s": 8, "Ga 4p": 1, "the rest": 2}, "shares_of_the_highest_filled_state_percent": {"O 2p": 97, "the rest": 2}, "shares_of_the_lowest_empty_state_percent": {"Ti 3d": 77, "Ga 4s": 14, "O 2p": 7, "the rest": 2}}, "ground_state": {"method": "r²SCAN", "program": "our DFT code", "energy_above_hull_meV_per_atom": 40, "magnetic_order": "none"}, "run_times": {"this_property": ["Our DFT code, r²SCAN single point with density of states (32 atoms, 60 k-points, 576-point k-mesh for the density of states): 3.1 min on 16 vCPUs (AMD EPYC)."]}}